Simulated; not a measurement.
{"formula": "SrLaAgTeSe2", "space_group": "Cmcm", "property": "spin–orbit splittings at the band edges", "method": {"name": "r²SCAN with spin–orbit coupling", "program": "dft", "known_error": "In our tests on 11 semiconductors with no atom heavier than tellurium, r²SCAN's split-off energies were typically 5% under the measured ones (in Carrier and Wei, arXiv:cond-mat/0403409), while its gaps are usually too narrow, and its spin splittings have had only one test against measurement (Sakano et al., arXiv:1205.3005)."}, "notes": ["The bands, and so the gap, were made self-consistent with spin–orbit coupling, with no atom moved.", "The crystal has an inversion, which with time reversal keeps every level twofold, so no band's spins are split.", "Coordinates of k are in the reciprocal axes of the conventional cell.", "The remaining notes are on the crystal's structure and ground state.", "r²SCAN+rVV10 puts Cu's and Ag's filled d levels too high, so such a compound's gap is typically 0.6 to 1.1 eV too narrow, and can close.", "With spin–orbit coupling a gap in r²SCAN+rVV10 is usually too narrow, so it needn't be nearer the real one than the gap without."], "caution": "Some of these results are doubtful; see the notes after them.", "structure": {"cell": {"a": 4.311, "b": 14.296, "c": 11.625}, "sites": [["Ag", "4c", 0, 0.4795, 0.25], ["Sr", "4c", 0, 0.7777, 0.25], ["La", "4a", 0, 0, 0], ["Te", "4c", 0, 0.1026, 0.25], ["Se", "8f", 0, 0.3639, 0.0729]], "relaxed_in": "r²SCAN+rVV10", "starting_structure": "a calculated one from the Open Quantum Materials Database"}, "values": {"r²SCAN_gap_without_the_coupling_eV": 1.67, "r²SCAN_gap_with_the_coupling_eV": 1.56, "valence_top_at": "Γ", "conduction_bottom_at": "zone-boundary point k = (0, 1, 0)", "valence_spin_splitting_meV": 0, "valence_spin_splitting_coefficient_α_eV_Å": 0, "conduction_spin_splitting_meV": 0, "conduction_spin_splitting_coefficient_α_eV_Å": 0}, "ground_state": {"method": "r²SCAN+rVV10", "program": "dft", "energy_above_hull_meV_per_atom": 76, "magnetic_order": "none"}, "notes_on_the_results": {"notes": ["Without the coupling, the valence edge at Γ has three levels within 339 meV. With it, the second pair of levels there lies 192 meV lower than the first, and the third 581 meV lower. The closest fit to one threefold level has a split-off energy of 414 meV. That doesn't count as a value, since levels so far apart may be unrelated, and fit by chance.", "Without the coupling, the conduction edge isn't a threefold level that lies clear of the other bands, so it gets no split-off energy."]}, "run_times": {"this_property": ["r²SCAN single point, 2 runs (12 atoms): 17 s (24 k-points) and 24 s (108 k-points) on 4 vCPUs (AMD EPYC).", "r²SCAN single point with band energies (12 atoms, 24 k-points, bands at 57 k-points): 11 s on 16 vCPUs (AMD EPYC).", "r²SCAN single point with band energies (12 atoms, 24 k-points, bands at 8 k-points): 13 s on 4 vCPUs (AMD EPYC).", "r²SCAN+SOC single point with band energies (12 atoms, 24 k-points, with a search for the band edges over many further k-points): 24 s on 16 vCPUs (AMD EPYC).", "Together these used 13 vCPU-minutes."]}}